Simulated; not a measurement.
{"series": "Rh(CH2CHCH2)2* → Rh(CH2CHCH2)* + CH2CHCH2*, on the clean faces of conductors", "what_changes": "the face", "about": "These values are gathered from the members' own records, and the series may have further members that aren't given here. A pair of members is compared in the methods that have both. The methods disagree on it if two put it in opposite orders, each by more than any stated margin, and it's otherwise too close to tell if one is within that margin. Signs are counted likewise. A percentage is null where the mean size is within the margin. Agreement between methods doesn't show that they're right.", "quantities": [{"quantity": "the reaction's energy, in eV", "methods_and_checks": ["Plane-wave PAW DFT. rev-vdW-DF2 made the structures and vibrations, from starts that learned potentials proposed, and r²SCAN+rVV10, optB88-vdW and RPBE are single points on those structures. optB88-vdW is close kin to rev-vdW-DF2, so their agreement shows little, and RPBE has no dispersion, so it binds large fragments too weakly. A star marks what is adsorbed. Each fragment is alone in its cell on a clean face, where a film that grows is crowded and rough. Energies are electronic, with no zero-point energy unless they say so. Against 9 binding energies of H, O and small molecules on Ru, Rh and Ir, derived from measurements, the mean absolute error was 0.33 eV (29% of the mean size) in rev-vdW-DF2, 0.49 (43%) in r²SCAN+rVV10, 0.33 (29%) in optB88-vdW and 0.29 (25%) in RPBE. In rev-vdW-DF2, all of them were too strong. RPBE's error is mostly that of NH₃ and two alkanes, which it binds too weakly or not at all. In rev-vdW-DF2, 7 differences between them of over 0.2 eV (0.61 on average) were 25% off, and 100% had the right sign. So rev-vdW-DF2 missed our pass mark (0.2 eV and 25%, with differences under 50% off and 85% right in sign). Trends between faces are barely tested. No measured case had a halogen, a precursor or a large ligand, or was on Mo or a compound. In all 26 whole reactions that were checked against tabulated enthalpies (of metal halides, carbonyls and RuO₄), all four methods put the way from the gaseous precursor to the film too far uphill, by a mean 1.6 to 1.9 eV a molecule (47% to 57% of the mean size). Their spread doesn't show this error, and how it's shared among the steps is unknown."], "members": [{"member": "MnP-type RhSi(011)", "rev-vdW-DF2": -0.46, "r²SCAN+rVV10": -0.47, "optB88-vdW": -0.49, "RPBE": -0.77}, {"member": "Rh(100)", "rev-vdW-DF2": -0.07, "r²SCAN+rVV10": -0.03, "optB88-vdW": -0.14, "RPBE": -0.14}, {"member": "Rh(111)", "rev-vdW-DF2": -0.19, "r²SCAN+rVV10": -0.17, "optB88-vdW": -0.18, "RPBE": -0.44}, {"member": "Rh(211)", "rev-vdW-DF2": -0.56, "r²SCAN+rVV10": -0.57, "optB88-vdW": -0.57, "RPBE": -0.74}, {"member": "RhAl(110)", "rev-vdW-DF2": 0.09, "r²SCAN+rVV10": 0.16, "optB88-vdW": -0.01, "RPBE": -0.31}], "agreement": {"margin": 0.05, "all methods but RPBE": {"on_each_member's_sign": {"agree": 3, "disagree": 0, "too_close_to_tell": 2}, "on_each_pair's_order": {"agree": 9, "disagree": 0, "too_close_to_tell": 1}}, "all methods": {"on_each_member's_sign": {"agree": 3, "disagree": 1, "too_close_to_tell": 1}, "on_each_pair's_order": {"agree": 7, "disagree": 1, "too_close_to_tell": 2}}, "r²SCAN+rVV10 against rev-vdW-DF2": {"on_each_member's_sign": {"agree": 4, "disagree": 0, "too_close_to_tell": 1}, "on_each_pair's_order": {"agree": 10, "disagree": 0}, "mean_difference": 0.022, "mean_absolute_difference_as_percent_of_the_mean_size": 10.9, "mean_absolute_difference_in_changes_between_members_as_percent_of_their_mean_size": 12.4}, "optB88-vdW against rev-vdW-DF2": {"on_each_member's_sign": {"agree": 4, "disagree": 0, "too_close_to_tell": 1}, "on_each_pair's_order": {"agree": 9, "disagree": 0, "too_close_to_tell": 1}, "mean_difference": -0.04, "mean_absolute_difference_as_percent_of_the_mean_size": 16.1, "mean_absolute_difference_in_changes_between_members_as_percent_of_their_mean_size": 16.6}, "RPBE against rev-vdW-DF2": {"on_each_member's_sign": {"agree": 4, "disagree": 1}, "on_each_pair's_order": {"agree": 8, "disagree": 1, "too_close_to_tell": 1}, "mean_difference": -0.242, "mean_absolute_difference_as_percent_of_the_mean_size": 88.3, "mean_absolute_difference_in_changes_between_members_as_percent_of_their_mean_size": 46.7}}}, {"quantity": "the barrier, as the rise from the reactants to the highest of them, the top and the products, in eV", "methods_and_checks": ["Plane-wave PAW DFT. rev-vdW-DF2 made the structures and vibrations, from starts that learned potentials proposed, and r²SCAN+rVV10, optB88-vdW and RPBE are single points on those structures. optB88-vdW is close kin to rev-vdW-DF2, so their agreement shows little, and RPBE has no dispersion, so it binds large fragments too weakly. A star marks what is adsorbed. Each fragment is alone in its cell on a clean face, where a film that grows is crowded and rough. Energies are electronic, with no zero-point energy unless they say so. Against 15 barriers of small molecules on Ru, Rh, Ir and NiAl, derived from measurements (three are those of functionals that match molecular beams, one of them RPBE), the mean absolute error was 0.41 eV (46% of the mean size) in rev-vdW-DF2, 0.50 (55%) in r²SCAN+rVV10, 0.35 (39%) in optB88-vdW and 0.16 (18%) in RPBE. On average rev-vdW-DF2 put the 7 from the gas 0.56 eV (77%) too low, the 5 splittings on the surface 0.29 eV (31%) too low and the 3 recombinations 0.28 eV (22%) too high. In rev-vdW-DF2, 29 differences between them of over 0.2 eV (0.87 on average) were 58% off, and 86% had the right sign. So rev-vdW-DF2 missed our pass mark (0.2 eV and 25%, with differences under 50% off and 85% right in sign). RPBE met it. Trends between faces are barely tested. No measured case had a halogen, a precursor or a large ligand, or was on Mo or a silicide. In all 26 whole reactions that were checked against tabulated enthalpies (of metal halides, carbonyls and RuO₄), all four methods put the way from the gaseous precursor to the film too far uphill, by a mean 1.6 to 1.9 eV a molecule (47% to 57% of the mean size). Their spread doesn't show this error, and how it's shared among the steps is unknown."], "members": [{"member": "MnP-type RhSi(011)", "rev-vdW-DF2": 0.49, "r²SCAN+rVV10": 0.57, "optB88-vdW": 0.44, "RPBE": 0.38}, {"member": "Rh(100)", "rev-vdW-DF2": 0.28, "r²SCAN+rVV10": 0.33, "optB88-vdW": 0.23, "RPBE": 0.25}, {"member": "Rh(111)", "rev-vdW-DF2": 0.36, "r²SCAN+rVV10": 0.34, "optB88-vdW": 0.36, "RPBE": 0.25}, {"member": "Rh(211)", "rev-vdW-DF2": 0.04, "r²SCAN+rVV10": 0.06, "optB88-vdW": 0.03, "RPBE": 0.02}, {"member": "RhAl(110)", "rev-vdW-DF2": 0.68, "r²SCAN+rVV10": 0.77, "optB88-vdW": 0.51, "RPBE": 0.38}], "agreement": {"margin": 0.05, "all methods but RPBE": {"on_each_member's_sign": {"agree": 4, "disagree": 0, "too_close_to_tell": 1}, "on_each_pair's_order": {"agree": 9, "disagree": 0, "too_close_to_tell": 1}}, "all methods": {"on_each_member's_sign": {"agree": 4, "disagree": 0, "too_close_to_tell": 1}, "on_each_pair's_order": {"agree": 8, "disagree": 0, "too_close_to_tell": 2}}, "r²SCAN+rVV10 against rev-vdW-DF2": {"on_each_member's_sign": {"agree": 4, "disagree": 0, "too_close_to_tell": 1}, "on_each_pair's_order": {"agree": 9, "disagree": 0, "too_close_to_tell": 1}, "mean_difference": 0.044, "mean_absolute_difference_as_percent_of_the_mean_size": 14.1, "mean_absolute_difference_in_changes_between_members_as_percent_of_their_mean_size": 18.8}, "optB88-vdW against rev-vdW-DF2": {"on_each_member's_sign": {"agree": 4, "disagree": 0, "too_close_to_tell": 1}, "on_each_pair's_order": {"agree": 10, "disagree": 0}, "mean_difference": -0.056, "mean_absolute_difference_as_percent_of_the_mean_size": 15.1, "mean_absolute_difference_in_changes_between_members_as_percent_of_their_mean_size": 25.5}, "RPBE against rev-vdW-DF2": {"on_each_member's_sign": {"agree": 4, "disagree": 0, "too_close_to_tell": 1}, "on_each_pair's_order": {"agree": 8, "disagree": 0, "too_close_to_tell": 2}, "mean_difference": -0.114, "mean_absolute_difference_as_percent_of_the_mean_size": 30.8, "mean_absolute_difference_in_changes_between_members_as_percent_of_their_mean_size": 43.0}}}]}